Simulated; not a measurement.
{"formula": "Ti3SiCN", "space_group": "P-3m1", "property": "Bader charges", "method": {"name": "r²SCAN, with Bader's analysis of the density", "program": "our DFT code", "known_error": "In our tests on over 100 crystals, our DFT code's and VASP's mean charges of an element differed by 0.01 e in the median, and by about 0.3 e at most, in perchlorates, where our DFT code's match a calculation with all the electrons."}, "notes": ["Sites are numbered by element in the order of the structure's list, and are given only where an element's atoms differ by 0.05 e or more.", "A Bader charge is not an oxidation state: in a salt it's usually smaller, and in an alloy it also counts how the atoms share the space.", "Our own script averages the atoms' charges, and gives any maximum of the density on a bond between two like atoms of a non-metal or metalloid to those atoms.", "Electrons between the atoms, as in an electride, count as an atom's unless the density has a maximum there."], "structure": {"cell": {"a": 3.018, "c": 17.708}, "sites": [["Ti", "1a", 0, 0, 0], ["Ti", "1b", 0, 0, 0.5], ["Ti", "2d", "1/3", "2/3", 0.1352], ["Ti", "2d", "1/3", "2/3", 0.3636], ["Si", "2c", 0, 0, 0.2487], ["C", "2d", "1/3", "2/3", 0.5727], ["N", "2d", "1/3", "2/3", 0.9312]], "relaxed_in": "r²SCAN", "starting_structure": "a calculated one from the Open Quantum Materials Database"}, "values": {"mean_charges_e": {"Ti": 1.61, "Si": -1.1, "C": -1.9, "N": -1.84}, "charges_of_unlike_sites_e": {"Ti1": 1.82, "Ti2": 1.75, "Ti3": 1.5, "Ti4": 1.55}, "mean_basin_volumes_Å3": {"Ti": 8.6, "Si": 20.2, "C": 12.3, "N": 11.4}}, "ground_state": {"method": "r²SCAN", "program": "our DFT code", "energy_above_hull_meV_per_atom": 51, "magnetic_order": "none"}, "run_times": {"this_property": ["Our DFT code, r²SCAN single point with Bader charges (12 atoms, 768 k-points): 27 s on 4 vCPUs (Intel Xeon)."]}}